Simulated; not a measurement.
{"formula": "Bi2AlS4Br", "space_group": "C2/m", "property": "refractive index and optical absorption", "method": {"name": "r²SCAN with spin–orbit coupling, by independent particles, with the shift that would give HSE06's gap without the coupling, and without excitons, local fields or phonons", "program": "dft", "known_error": "In our tests it missed 15 measured gaps of compounds of Tl, Pb or Bi by 0.4 eV on average, mostly too low, and eight refractive indices were 4% too high."}, "notes": ["Each transition is smeared by 0.1 eV, which limits how well an onset is placed.", "Local fields would lower the index and the absorption most for light polarised perpendicular to its layers. In our tests on four layered semiconductors, that index less the one within the layers was 0.2 to 0.6 too high, so a large birefringence may be half the real one, and a small one many times too small or of the wrong sign.", "The remaining notes are on the crystal's structure and ground state.", "Without spin–orbit coupling, the gap in r²SCAN+rVV10 of a compound of Pb, Bi or Po can be far wider than the real one, as it is in PbTe and Bi₂Te₃.", "With spin–orbit coupling a gap in r²SCAN+rVV10 is usually too narrow, so it needn't be nearer the real one than the gap without."], "structure": {"cell": {"a": 12.077, "b": 3.778, "c": 9.362, "beta": 117.27}, "sites": [["Bi", "4i", 0.2063, 0, 0.7574], ["Al", "2a", 0, 0, 0], ["S", "4i", 0.1529, 0, 0.2757], ["S", "4i", 0.3903, 0, 0.057], ["Br", "2d", 0, 0.5, 0.5]], "relaxed_in": "r²SCAN+rVV10", "starting_structure": "a calculated one, made by putting other elements into a structure from the Materials Project or the Crystallography Open Database and relaxing it with the learned potential PET-OMat"}, "values": {"refractive_index_at_long_wavelengths": 2.98, "electronic_permittivity": 8.88, "refractive_index_at_589_nm": 3.51, "refractive_index_at_589_nm_by_polarisation": {"at 5° from c": 3.25, "nearly perpendicular to the bc plane": 3.59, "along b": 3.66}, "birefringence_at_long_wavelengths": 0.273, "birefringence_at_589_nm": 0.406, "abbe_number": null, "onset_of_direct_absorption_at_1_per_μm_eV": 2.16, "onset_above_band_gap_eV": 0.13, "onset_of_direct_absorption_at_10_per_μm_eV": 2.56, "direct_absorption_at_589_nm_per_μm": 0, "efficiency_of_an_ideal_solar_cell_0.5_μm_thick_by_direct_absorption_percent": 17.6}, "ground_state": {"method": "r²SCAN+rVV10", "program": "dft", "energy_above_hull_meV_per_atom": 17, "magnetic_order": "none"}, "notes_on_the_results": {"notes": ["Every transition is moved up by 0.36 eV, which without the coupling would make the least direct gap 2.56 eV, as in HSE06. The coupling narrows r²SCAN's least direct gap by 0.41 eV, to 1.79 eV, which the shift makes 2.15 eV. It narrows r²SCAN's band gap by 0.49 eV, and the same change turns the 2.52 eV in HSE06 into 2.03 eV.", "The polarisations' onsets lie close together: their spread, from where one reaches 1 per μm to where all do, is 0.03 eV.", "Up to 9 eV, the mean ε₂, smoothed by 0.1 eV, has peaks of 13 at 3.4 eV and 13 at 4.9 eV.", "The mean index rises by 0.4863 from 656 to 486 nm, for an Abbe number of 5.2, which doesn't count, since the crystal absorbs at or near those wavelengths.", "Sunlight (AM1.5G) offers 13.9 mA/cm² above the band gap of 2.03 eV, of which a film 500 nm thick on a mirror, with no reflection at its front, absorbs 11.1 by direct transitions. With only the radiative loss of a perfect absorber with that gap, a film's efficiency would be 17.6%.", "Without the coupling, by the same functional and shift, absorption would reach 1 per μm at 2.73 eV, which is 0.21 eV above its band gap of 2.52 eV; the spread between polarisations would be 0.31 eV; the index at 589 nm would be 3.17; a film's efficiency would be 8.3%."]}, "run_times": {"this_property": ["r²SCAN single point, 2 runs (8 atoms): 5 s (54 k-points) and 12 s (216 k-points) on 4 vCPUs (Intel Xeon).", "r²SCAN single point with band energies, 3 runs (8 atoms, 54 k-points): from 18 s (bands at 52 k-points) to 21 s (bands at 106 k-points) on 4 vCPUs (Intel Xeon), summing to 57 s.", "HSE06 single point with band energies (8 atoms, 54 k-points, bands at 7 k-points): 15 s on 16 vCPUs (Intel Xeon).", "r²SCAN+SOC single point with band energies (8 atoms, 54 k-points, with a search for the band edges over many further k-points): 9 s on 16 vCPUs (Intel Xeon).", "r²SCAN+SOC single point with independent-particle optics (8 atoms, 108 k-points, 2,916-point k-mesh for the optics, 136 bands): 5.8 min on 16 vCPUs (Intel Xeon).", "r²SCAN single point with independent-particle optics (8 atoms, 108 k-points, 2,916-point k-mesh for the optics, 68 bands): 41 s on 16 vCPUs (Intel Xeon).", "r²SCAN single point with independent-particle optics (8 atoms, 108 k-points, 68 bands, k·p interpolation between the k-points): 51 s on 4 vCPUs (Intel Xeon).", "Together these used 2.0 vCPU-hours."]}}